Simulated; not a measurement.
{"formula": "Hg2ZnO3", "space_group": "Cmc2_1", "property": "Bader charges", "method": {"name": "r²SCAN, with Bader's analysis of the density", "program": "our DFT code", "known_error": "In our tests on over 100 crystals, our DFT code's and VASP's mean charges of an element differed by 0.01 e in the median, and by about 0.3 e at most, in perchlorates, where our DFT code's match a calculation with all the electrons."}, "notes": ["Sites are numbered by element in the order of the structure's list, and are given only where an element's atoms differ by 0.05 e or more.", "A Bader charge is not an oxidation state: in a salt it's usually smaller, and in an alloy it also counts how the atoms share the space.", "Our own script averages the atoms' charges, and gives any maximum of the density on a bond between two like atoms of a non-metal or metalloid to those atoms.", "Electrons between the atoms, as in an electride, count as an atom's unless the density has a maximum there.", "The values leave out spin–orbit coupling."], "caution": "The crystal's structure or ground state is in some doubt; see the notes after the results.", "values": {"mean_charges_e": {"Hg": 0.95, "Zn": 1.31, "O": -1.07}, "charges_of_unlike_sites_e": {"O1": -1.11, "O2": -1.05}, "mean_basin_volumes_Å3": {"Hg": 21.0, "Zn": 10.8, "O": 13.2}}, "structure": {"cell": {"a": 10.633, "b": 6.261, "c": 5.542}, "sites": [["Hg", "8b", 0.161, 0.1674, 0], ["Zn", "4a", 0, 0.3431, 0.484], ["O", "4a", 0, 0.3736, 0.1298], ["O", "8b", 0.1503, 0.1827, 0.5757]], "relaxed_in": "r²SCAN", "starting_structure": "a calculated one from the Alexandria database"}, "ground_state": {"method": "r²SCAN", "program": "our DFT code", "energy_above_hull_meV_per_atom": 115, "magnetic_order": "none"}, "notes_on_the_results": {"notes": ["The remaining notes are on the crystal's structure and ground state.", "The ground state's bands, in r²SCAN, touch or overlap only slightly, and that functional can close a real gap."]}, "run_times": {"this_property": ["Our DFT code, r²SCAN single point with Bader charges (12 atoms, 504 k-points): 17 s on 16 vCPUs (AMD EPYC)."]}}